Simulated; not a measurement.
{"formula": "Ba3As2", "space_group": "R-3c", "property": "band gap", "method": {"name": "HSE06, without phonons or spin–orbit coupling, but for the values that name the coupling", "program": "dft", "known_error": "In our tests on 150 semiconductors to which it gave 1 to 4 eV, HSE06 missed the measured gap by 0.3 eV on average, and was up to about 1 eV too narrow in ionic ones."}, "notes": ["Coordinates of k are in the reciprocal axes of the conventional cell."], "values": {"band_gap_eV": 1.31, "gap_type": "indirect", "valence_top_at": "zone-boundary point k = (0, 0.5, 1)", "conduction_bottom_at": "Γ", "least_direct_gap_eV": 1.43, "least_direct_gap_at": "Γ", "band_gap_with_spin_orbit_eV": 1.3}, "structure": {"cell": {"a": 8.324, "c": 21.685}, "sites": [["Ba", "18e", 0.2932, 0, 0.25], ["As", "12c", 0, 0, 0.1445]], "relaxed_in": "r²SCAN+rVV10", "starting_structure": "a calculated one from the Alexandria database"}, "ground_state": {"method": "r²SCAN+rVV10", "program": "dft", "energy_above_hull_meV_per_atom": 76, "band_gap_eV": 1.0, "magnetic_order": "none"}, "notes_on_the_results": {"notes": ["The gap with spin–orbit coupling is HSE06's, less the 0.01 eV that the coupling takes from the gap in r²SCAN on this structure.", "The remaining notes are on the crystal's structure and ground state.", "The crystal lies 76 meV per atom above another structure of this formula, one built by analogy with a form of Ba₃P₂, in space group I-42d."]}, "run_times": {"this_property": ["HSE06 single point with band energies (10 atoms, 50 k-points, bands at 3 k-points): 37 s on 16 vCPUs (AMD EPYC).", "r²SCAN single point, 2 runs (10 atoms): 7 s (3×3×3 k-mesh) and 13 s (108 k-points) on 4 vCPUs (AMD EPYC).", "r²SCAN single point with band energies, 2 runs (10 atoms, 3×3×3 k-mesh): 17 s (bands at 27 k-points) and 28 s (bands at 35 k-points) on 4 vCPUs (AMD EPYC).", "r²SCAN+SOC single point with band energies (10 atoms, 3×3×3 k-mesh, with a search for the band edges over many further k-points): 12 s on 16 vCPUs (AMD EPYC).", "Together these used 17 vCPU-minutes.", "Of these, the runs added for a study of the band edges with spin–orbit coupling (methods run: r²SCAN, r²SCAN+SOC) used 7.5 vCPU-minutes.", "A calculation may also rest on runs that weren't added for it."]}}